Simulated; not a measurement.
{"property": "adsorption energy", "adsorbate": "CH2", "adsorbate_name": "methylene", "adsorbate_formula": "CH2", "surface": "α-quartz SiO₂(0001) with 9.7 geminal silanols per nm²", "series": ["Adsorption of CHx on α-quartz SiO₂(0001) with 9.7 geminal silanols per nm², changing the number of H", "Adsorption of CH2 on hydroxylated SiO₂, changing its form and face"], "definition": "The energy of the slab with one adsorbate, less those of the relaxed clean slab and the free adsorbate, so that a negative one means binding. It has no zero-point, thermal or spin–orbit term.", "method": "Plane-wave PAW DFT, with a dipole correction and Gaussian smearing of 0.01 eV, extrapolated to none. r²SCAN+rVV10 relaxed the slabs at a cutoff of 570 eV with the Γ point. rev-vdW-DF2, RPBE-D3, HSE06-D3 and ωB97M-V are self-consistent single points on those structures, at 510 eV (570 for ωB97M-V). D3 is the dftd3 library's, with zero damping for RPBE and Becke–Johnson damping for HSE06. The free adsorbate is in a box, at Γ. The DFT code's cutoffs are the middle of a smooth edge, and its single points have its search for lower electronic states. The slab's runs have no spin, and that with the adsorbate was tested for a magnetic state.", "slab": "The slab was cut from the bulk crystal, with five planes of Si. Its lowest layers are held at the bulk's places, and their cut bonds are capped with OH. Its top was annealed with the learned potential PET-MAD-S 1.6, and r²SCAN+rVV10 then chose among several forms. Its cell has 35 Si, 84 O and 28 H, and one adsorbate on one side, which is 0.70 per nm².", "search": "The learned potential PET-MAD with D3 proposed poses from 80 starts and 24 further moves, and a second search proposed other sites for a product. DFT took a few steps in 20 trials, starting with 0 or 2 unpaired electrons, and went on to relax 3. The search was for the whole molecule, and didn't look for its reactions, whose products may lie much lower. Starts were put in contact, so a barrier may lie between the gas and a structure here.", "known_errors": "Against 14 measured energies of small molecules on hydroxylated silica, r²SCAN+rVV10 failed our check. It missed them by 0.51 eV on average (95% of their mean), mostly binding too strongly, and changes between like cases by 0.30 eV (326%). The other methods' errors in the energies were 83% in rev-vdW-DF2, 78% in RPBE-D3, 101% in HSE06-D3 and 93% in ωB97M-V. All but one of those cases set a powder against the best site of a small patch of glass, which has deep hollows and strained Si. They leave out additions across a Si–O bond, by a rule made after the first results. On quartz, the one crystal, r²SCAN+rVV10's error was 5%. None of those adsorbates was a radical or a reactive fragment. In 76 adsorptions of molecules on silicon and, less often, its oxide and nitride, mostly weak ones, the mean differences from our values corrected to CCSD(T) were 8% (0.05 eV) for r²SCAN+rVV10, 10% for rev-vdW-DF2, 12% for ωB97M-V, 15% for RPBE-D3 and 17% for HSE06-D3. In 70 random cases, two searches that were at least as thorough as this one differed by over 0.05 eV in five (by up to 1.2 eV, or about 50%), and in a sixth only one of them found a minimum with the molecule whole. So a lower structure is missed in a few per cent or more. In 25 cases, 1.3 to 2 times the area moved the energy by 0.02 eV on average (1%), and 0.19 at most. In 27 cases on nine crystalline faces, a slab half as thick again moved it by 0.01 eV on average (1%) and 0.08 at most, but on rutile TiO₂(110) the thickness moved it by up to 0.3 eV (12%).", "adsorption_energy_eV": {"r²SCAN+rVV10": -0.78, "rev-vdW-DF2": -1.13, "RPBE-D3": -0.87, "HSE06-D3": -0.88, "ωB97M-V": -1.02}, "agreement": "The 5 functionals agree on the sign. They span 0.35 eV, or 45% of r²SCAN+rVV10's value.", "lower_product_from_another_start": {"about": "So in r²SCAN+rVV10 the whole adsorbate is at best metastable. The barrier to this wasn't calculated and may be high, and other products may lie lower.", "binding": "It has become CH3O (with OH from the slab, bonded to the surface's Si). Within the slab 1 Si–O bond opened.", "energy_from_the_same_zero_eV": {"r²SCAN+rVV10": -2.53, "rev-vdW-DF2": -2.84, "RPBE-D3": -2.65, "HSE06-D3": -2.76, "ωB97M-V": -2.76}}, "in_r²SCAN+rVV10": {"geometry": {"about": "A bond here is a distance within 0.4 Å of the sum of two covalent radii, or 0.3 Å with H.", "binding": "Its C is bonded to 1 O and 1 Si of the surface.", "bonds_to_the_surface": {"adsorbate C (which had bonds to 2 H) to surface O (which had bonds to 2 Si)": {"ang": [1.58], "bond_index_ICOBI": [0.76]}, "adsorbate C (which had bonds to 2 H) to surface Si (which had bonds to 4 O)": {"ang": [2.06], "bond_index_ICOBI": [0.6]}}, "height_of_its_lowest_C_over_the_outermost_O_ang": -0.07, "its_most_changed_bonds_free_and_adsorbed_ang": {"C–H": [[1.078, 1.087], [1.078, 1.086]]}, "angles_free_and_adsorbed_deg": {"at its bonded C": [[134.1], [108.9]]}, "largest_move_in_the_slab_but_for_H_ang": {"O": 0.29}, "shortest_distance_to_its_periodic_images_ang": 11.14}, "parts_of_the_energy_eV": {"straining_the_slab": 2.22, "straining_the_adsorbate": 0.27, "joining_the_two_in_those_shapes": -3.27}, "rVV10's_term_within_the_whole_eV": -0.16, "bader_charges_e": {"net_on_the_adsorbate's_atoms": -0.14, "at_its_closest_bonds_before_and_after": {"surface O (which had bonds to 2 Si)": [-1.68, -1.48], "adsorbate C (which had bonds to 2 H)": [-0.17, -0.22], "surface Si (which had bonds to 4 O)": [3.35, 3.29]}}, "dipole_of_the_free_adsorbate_debye": 0.57, "shift_of_the_vacuum_level_on_adsorption_eV": -0.11, "moments_muB": {"free_adsorbate": 2.0, "clean_slab": 0.0, "slab_with_the_adsorbate": 0.0, "of_which_on_the_adsorbate_by_hirshfeld": 0.0}, "vibrations": {"about": "Harmonic and unscaled. The slab is fixed but for atoms bonded to the adsorbate (unless 6.5 or more times as heavy as their partner), so some modes are partly the slab's. The zero-point change is with all of it fixed. The adsorbed list has only modes with over 12% of their kinetic energy on the adsorbate. Modes against the surface are rough, and those under 100 cm⁻¹ aren't listed.", "free_per_cm": [3366, 3133, 1058], "adsorbed_per_cm": [3178, 3103, 1443, 1321, 1221, 751, 717, 595, 555, 457, 411, 319, 302], "change_of_zero_point_energy_on_adsorption_eV": 0.29}, "structure": {"about": "In Å, from the slab's nearest atom, with z along the outward normal.", "cell_ang": [[12.878, 0.0, 0.0], [-6.439, 11.153, 0.0], [0.0, 0.0, 26.0]], "adsorbate": ["C 0.79 0.65 1.21", "H 1.11 -0.22 1.78", "H 0.00 1.15 1.75"], "nearest_atoms_of_the_slab": ["O 0.00 0.00 0.00", "H 1.60 -2.19 1.48", "H 3.13 0.01 1.47", "H 0.80 3.05 1.79", "Si 2.28 1.90 0.52", "O -1.68 2.43 1.09", "H -2.19 1.62 1.27", "O 2.54 -1.99 1.51", "O 1.52 1.82 -1.00", "O 3.45 0.85 1.12", "O 1.69 3.17 1.46", "O -2.25 -0.28 1.42", "O -0.44 -2.30 1.04", "Si 0.47 0.75 -1.49", "Si -1.28 -1.08 0.41", "H -0.83 -3.20 1.20", "H -3.21 -0.48 1.36", "Si -2.27 3.73 0.34", "Si 3.44 -2.77 0.39", "O -0.91 1.29 -2.08", "O 3.56 2.87 -0.09", "O 1.14 -0.33 -2.48"]}}, "orbital_levels_from_the_vacuum_eV": {"about": "A thin slab's edges differ from a thick crystal's, and may be those of either face. An empty level within 1.2 eV of the vacuum is left out.", "r²SCAN+rVV10": {"clean_slab_over_the_whole_zone": {"highest_filled": -8.37, "lowest_empty": -1.91}, "free_adsorbate": {"highest_filled": -6.16, "lowest_empty": -2.29}, "with_the_adsorbate_on_the_mesh": {"highest_filled": -7.28, "lowest_empty": -1.81, "shares_of_those_on_the_adsorbate": [0.49, 0.03]}}, "HSE06": {"clean_slab_over_the_whole_zone": {"highest_filled": -9.29, "lowest_empty": -1.64}, "free_adsorbate": {"highest_filled": -6.78, "lowest_empty": -2.32}, "with_the_adsorbate_on_the_mesh": {"highest_filled": -7.98, "lowest_empty": -1.52, "shares_of_those_on_the_adsorbate": [0.5, 0.02]}}}, "runs_below": "They are those on the slab with its adsorbate, and any that ran out of memory. The references' had like inputs, and are left out with their warnings. The first steps were stopped after six on purpose, which the DFT code can call a failure.", "run_times": ["search for poses with the learned potential PET-MAD-S 1.6.0 and D3 (150 atoms): 934 s on 16 vCPUs (Intel Xeon).", "r²SCAN+rVV10 first steps from several poses in the DFT code, 5 runs (150 atoms): 319 to 1,076 s each on 8 vCPUs (AMD EPYC, Intel Xeon).", "r²SCAN+rVV10 relaxation, 2 runs (150 atoms): 54 to 82 s each on 8 vCPUs (AMD EPYC).", "relaxations with a learned potential, and not DFT (150 atoms): 14 s on one shared H100.", "r²SCAN+rVV10 forces at displaced structures, for vibrations, in the DFT code (150 atoms): 628 s on 8 vCPUs (AMD EPYC).", "r²SCAN+rVV10 single point, 2 runs (150 atoms): 140 to 270 s each on 8 vCPUs (AMD EPYC, Intel Xeon).", "rev-vdW-DF2 and RPBE single points, 2 runs (150 atoms): 30 to 59 s each on 8 vCPUs (AMD EPYC, Intel Xeon).", "HSE06 single point, 2 runs (150 atoms): 338 to 346 s each on 8 vCPUs (AMD EPYC).", "ωB97M-V single point, 2 runs (150 atoms): 794 to 859 s each on 8 vCPUs (AMD EPYC)."]}